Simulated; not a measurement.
{"series": "The intrinsic stacking fault on (1 1 1) in zinc-blende AlAs, by biaxial strain", "what_changes": "the biaxial strain", "about": "These values are gathered from the members' own records, and the series may have further members that aren't given here. A pair of members is compared in the methods that have both. The methods disagree on it if two put it in opposite orders, each by more than any stated margin, and it's otherwise too close to tell if one is within that margin. Signs are counted likewise. A percentage is null where the mean size is within the margin. Agreement between methods doesn't show that they're right.", "quantities": [{"quantity": "the fault's energy, in mJ/m²", "methods_and_checks": [{"for": ["−2% of biaxial strain", "+2% of biaxial strain"], "about": "r²SCAN relaxed a member in the DFT code, with plane waves and PAW, and any other functional is a single point on that structure, scaled to its own volume but for HSE06 and TASK. The strain lies in the fault's plane, and the crystal is free along the normal. Against measured intrinsic, I2 and single Shockley faults in 20 semiconductors, the median error was 10% (6 mJ/m²) in r²SCAN, 11% in HSE06, 18% in PBEsol and 29% in LDA. r²SCAN missed by a factor of 1.7 to 4.6 in ZnO, where it was low, and in GaN, InN, BeO, ZnS and ZnSe, where it was high. Other stackings' energies weren't checked. The effect of strain or of carriers hasn't been checked against measurements."}, {"for": ["none"], "about": "r²SCAN relaxed a member in the DFT code, with plane waves and PAW, and any other functional is a single point on that structure, scaled to its own volume but for HSE06 and TASK. Against measured intrinsic, I2 and single Shockley faults in 20 semiconductors, the median error was 10% (6 mJ/m²) in r²SCAN, 11% in HSE06, 18% in PBEsol and 29% in LDA. r²SCAN missed by a factor of 1.7 to 4.6 in ZnO, where it was low, and in GaN, InN, BeO, ZnS and ZnSe, where it was high. Other stackings' energies weren't checked."}], "members": [{"member": "−2% of biaxial strain", "r2SCAN": 17.1, "HSE06": 14.8, "PBEsol": 9.1, "LDA": 9.6}, {"member": "none", "r2SCAN": 27.1, "HSE06": 23.5, "PBEsol": 18.4, "LDA": 19.7}, {"member": "+2% of biaxial strain", "r2SCAN": 37.3, "HSE06": 32.2, "PBEsol": 27.9, "LDA": 30.1}], "agreement": {"margin": 2.0, "all methods": {"on_each_member's_sign": {"agree": 3, "disagree": 0}, "on_each_pair's_order": {"agree": 3, "disagree": 0}}, "HSE06 against r2SCAN": {"on_each_member's_sign": {"agree": 3, "disagree": 0}, "on_each_pair's_order": {"agree": 3, "disagree": 0}, "mean_difference": -3.67, "mean_absolute_difference_as_percent_of_the_mean_size": 13.5, "mean_absolute_difference_in_changes_between_members_as_percent_of_their_mean_size": 13.9}, "PBEsol against r2SCAN": {"on_each_member's_sign": {"agree": 3, "disagree": 0}, "on_each_pair's_order": {"agree": 3, "disagree": 0}, "mean_difference": -8.7, "mean_absolute_difference_as_percent_of_the_mean_size": 32.0, "mean_absolute_difference_in_changes_between_members_as_percent_of_their_mean_size": 6.9}, "LDA against r2SCAN": {"on_each_member's_sign": {"agree": 3, "disagree": 0}, "on_each_pair's_order": {"agree": 3, "disagree": 0}, "mean_difference": -7.37, "mean_absolute_difference_as_percent_of_the_mean_size": 27.1, "mean_absolute_difference_in_changes_between_members_as_percent_of_their_mean_size": 1.5}}}, {"quantity": "the narrowing of the gap in the repeated cell, in eV", "methods_and_checks": [{"for": ["−2% of biaxial strain", "+2% of biaxial strain"], "about": "Repeating the fault confines an edge that it doesn't bind, which lessens a narrowing or makes it negative. A lone fault has no such part. r²SCAN relaxed a member in the DFT code, with plane waves and PAW, and any other functional is a single point on that structure, scaled to its own volume but for HSE06 and TASK. Against 12 measured falls of an exciton's energy at stacking faults, HSE06's narrowing had a median error of 23% (0.03 eV). It was within 15% for six of seven faults in 4H-SiC and 78% too large for the (4,1) fault, and 31 to 52% too small in GaN, ZnO and GaAs. Other boundaries' levels weren't checked. Cells half as long again moved five narrowings by 0.02 eV (14%) on average, and more than doubled 3C-SiC's, which is polar. The effect of strain or of carriers hasn't been checked against measurements."}, {"for": ["none"], "about": "Repeating the fault confines an edge that it doesn't bind, which lessens a narrowing or makes it negative. A lone fault has no such part. r²SCAN relaxed a member in the DFT code, with plane waves and PAW, and any other functional is a single point on that structure, scaled to its own volume but for HSE06 and TASK. Against 12 measured falls of an exciton's energy at stacking faults, HSE06's narrowing had a median error of 23% (0.03 eV). It was within 15% for six of seven faults in 4H-SiC and 78% too large for the (4,1) fault, and 31 to 52% too small in GaN, ZnO and GaAs. Other boundaries' levels weren't checked. Cells half as long again moved five narrowings by 0.02 eV (14%) on average, and more than doubled 3C-SiC's, which is polar."}], "members": [{"member": "−2% of biaxial strain", "HSE06": -0.015, "r2SCAN": -0.019, "TASK": -0.025}, {"member": "none", "HSE06": -0.006, "r2SCAN": -0.009, "TASK": -0.015}, {"member": "+2% of biaxial strain", "HSE06": -0.028, "r2SCAN": -0.028, "TASK": -0.031}], "agreement": {"margin": 0.01, "all methods": {"on_each_member's_sign": {"agree": 2, "disagree": 0, "too_close_to_tell": 1}, "on_each_pair's_order": {"agree": 1, "disagree": 0, "too_close_to_tell": 2}}, "r2SCAN against HSE06": {"on_each_member's_sign": {"agree": 2, "disagree": 0, "too_close_to_tell": 1}, "on_each_pair's_order": {"agree": 1, "disagree": 0, "too_close_to_tell": 2}, "mean_difference": -0.00233, "mean_absolute_difference_as_percent_of_the_mean_size": 14.3, "mean_absolute_difference_in_changes_between_members_as_percent_of_their_mean_size": 18.2}, "TASK against HSE06": {"on_each_member's_sign": {"agree": 2, "disagree": 0, "too_close_to_tell": 1}, "on_each_pair's_order": {"agree": 1, "disagree": 0, "too_close_to_tell": 2}, "mean_difference": -0.00733, "mean_absolute_difference_as_percent_of_the_mean_size": 44.9, "mean_absolute_difference_in_changes_between_members_as_percent_of_their_mean_size": 31.8}}}]}